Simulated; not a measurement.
{"material": "amorphous Zr₅₆Hf₃₇La₇ oxynitride with 35% N", "nominal_atomic_percent": {"Hf": 13.85, "La": 2.62, "N": 21.9, "O": 40.68, "Zr": 20.96}, "how_its_cells_were_made": "The learned potential PET-MAD-S 1.6 cooled 6 melts of about 98 atoms (starting temperature 4500 K) at 98 to 99 K/ps, with its pressure corrected to DFT's, to 45% of their starting temperature, and then to 300 K in a few ps. VASP, in r²SCAN+rVV10 without spin, then relaxed each glass's atoms and volume at 0 K. Springs kept the hot anions from pairing. So fast a quench leaves more disorder than a real glass has, and the composition may really crystallise or unmix.", "cell": "Number 6 of 6. One cell's values scatter about the glass's.", "atoms_in_the_cell": {"Hf": 14, "La": 2, "N": 22, "O": 40, "Zr": 21}, "structure": {"method": "A learned potential's quench, last relaxed in r²SCAN+rVV10 by our DFT code.", "cubic_cell_side_angstrom": 10.845, "positions_angstrom": {"Hf": [[5.34, 0.29, 0.67], [9.53, 4.3, 6.85], [6.85, 3.42, 3.94], [2.72, 8.31, 2.98], [6.58, 5.55, 6.55], [3.71, 7.1, 7.54], [1.77, 4.54, 7.79], [4.42, 4.4, 9.64], [8.06, 8.95, 6.3], [0.76, 10.01, 8.8], [3.97, 0.41, 3.33], [1.45, 0.51, 1.17], [10.8, 2.52, 9.55], [8.52, 10.72, 9.89]], "La": [[1.42, 5.22, 0.73], [8.88, 6.23, 3.73]], "N": [[4.44, 2.33, 10.68], [5.09, 0.92, 7.66], [8.03, 5.42, 8.12], [6.6, 10.01, 10.37], [6.14, 10.07, 2.46], [9.53, 4.15, 10.28], [6.25, 4.95, 10.5], [6.89, 7.21, 2.81], [2.52, 1.7, 2.47], [8.08, 2.04, 2.99], [2.46, 5.91, 6.29], [0.39, 2.99, 7.48], [1.4, 9.5, 10.62], [10.83, 5.73, 7.84], [9.8, 8.02, 5.61], [4.15, 6.9, 3.25], [6.21, 1.74, 5.16], [8.85, 10.45, 4.92], [7.94, 4.38, 5.4], [8.18, 7.33, 10.67], [3.53, 10.04, 1.6], [1.67, 8.5, 7.53]], "O": [[8.0, 1.85, 10.57], [5.23, 1.68, 2.38], [9.88, 9.09, 9.38], [10.69, 5.17, 5.17], [3.3, 0.93, 5.25], [6.42, 9.66, 5.35], [3.84, 9.43, 4.3], [1.62, 1.09, 9.99], [3.83, 4.91, 0.69], [6.17, 3.24, 7.96], [0.73, 9.86, 2.34], [10.68, 1.83, 0.87], [4.26, 9.03, 6.96], [2.1, 0.4, 7.55], [9.73, 8.09, 2.59], [2.89, 5.79, 9.08], [5.22, 5.76, 8.15], [10.17, 0.69, 8.9], [8.67, 2.67, 7.82], [2.41, 3.33, 5.49], [1.53, 8.16, 4.6], [0.86, 10.62, 5.33], [10.44, 4.34, 2.37], [7.66, 10.59, 7.85], [10.8, 2.26, 4.62], [3.51, 3.22, 7.99], [0.09, 6.82, 10.82], [7.59, 4.57, 2.28], [5.5, 7.54, 0.59], [4.9, 6.76, 5.79], [5.09, 4.25, 3.06], [2.29, 7.43, 1.24], [4.08, 10.49, 9.88], [1.6, 3.7, 9.82], [2.42, 4.62, 3.02], [5.16, 4.23, 5.58], [7.31, 7.16, 5.46], [4.51, 8.06, 9.25], [6.85, 8.16, 7.91], [8.96, 10.0, 0.87]], "Zr": [[6.46, 6.96, 9.61], [9.02, 2.99, 1.5], [0.76, 3.89, 3.94], [3.69, 5.38, 4.63], [3.88, 3.1, 1.78], [9.54, 6.13, 9.52], [5.69, 8.06, 4.27], [0.63, 7.09, 6.36], [7.29, 8.64, 1.31], [7.56, 3.67, 9.44], [4.4, 2.4, 6.23], [3.29, 8.68, 10.81], [5.8, 5.8, 1.72], [5.58, 9.82, 8.38], [10.51, 8.62, 0.72], [1.19, 1.7, 6.03], [10.43, 9.43, 4.2], [3.43, 1.43, 9.11], [2.61, 9.75, 6.06], [7.28, 0.34, 3.89], [7.1, 1.57, 7.06]]}}, "density": {"method": "The volume that VASP's r²SCAN+rVV10 gave after the learned potential's quench.", "known_error": "It was 4% from the measured density (root mean square) in 45 oxide glasses and dense films.", "g_per_cm3": 7.34}, "thermal_conductivity": {"method": "Calculated by the harmonic theory of Allen and Feldman, in r²SCAN+rVV10 without spin, by our plane-wave PAW DFT code. That relaxed the cell's atoms again at its volume, to 0.003 eV/Å, and found its force constants by perturbation theory, at 500 eV and Γ. They were interpolated to 4×4×4 wavevectors, with the long-ranged forces of the Born charges. A mode's diffusivity sums its couplings to the others by the heat flux, and we gave that sum's delta function a Gaussian's standard deviation of 1.2 meV, which is four spacings of the lower half of the modes. The modes have Bose–Einstein statistics, and the structure is frozen at every temperature. Anharmonicity, the long free paths of sound waves, any electrons' heat and a film's interfaces are left out.", "known_error": "It usually reads low, and it failed its check on films. For about 55 bulk oxide glasses at room temperature, it gave a median 0.8 of the measured value, and 0.65 to 1.1 for eight in ten. About a quarter of those were measured as diffusivities, which we multiplied by our own heat capacities. For 19 oxide and nitride films the median was 0.8 too, but that range was 0.5 to 1.6, and it predicted the changes between one laboratory's films no better than assuming none. In–Zn and In–Ga–Zn oxides read 0.45 to 0.75, and no oxide of Hf or Zr could be checked. Other temperatures are nearly unchecked, and the cold values can be much lower still, as Si₃N₄'s was at 100 K.", "cautions": ["Some of these results are doubtful; see the notes after them."], "at_300_k_w_per_m_k": 0.858, "along_x_y_and_z_at_300_k_w_per_m_k": [0.842, 0.877, 0.855], "by_temperature_w_per_m_k": {"100 K": 0.421, "150 K": 0.585, "200 K": 0.708, "250 K": 0.796, "300 K": 0.858, "400 K": 0.934, "500 K": 0.976, "600 K": 1.0}, "notes_on_the_results": {"cautions": ["In this cell, some interpolated modes away from Γ are imaginary, and are left out."]}}, "dielectric_response": {"method": "Perturbation theory in r²SCAN+rVV10 by our DFT code, on a shifted 2×2×2 mesh, with the ions' part from the harmonic modes at Γ. One soft mode can dominate that part in a cell.", "known_error": "These weren't themselves checked against measurements. In 356 oxide cells both constants were a median 2% above those of a method in VASP, whose static constant erred by about 25% against measured oxides. That one was 1.6 to 1.8 times too high for five of nine films with much La or Zr, and only 0.4 to 0.6 of the four highest measured constants, those of Nb₂O₅, SrTa₂O₆, LaLuO₃ and a bismuth borate.", "electronic_dielectric_constant": 5.82, "static_dielectric_constant": 26.3, "mean_born_charges_e": {"Hf": 4.82, "La": 4.39, "N": -3.33, "O": -2.73, "Zr": 5.05}}, "run_times": ["r²SCAN+rVV10 relaxation, perturbation theory with a field and Allen–Feldman sums in our DFT code (99 atoms): 655 s on 16 vCPUs (AMD EPYC)."]}